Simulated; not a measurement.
{"formula": "Co19Si8B4", "space_group": "C2", "property": "Bader charges", "method": {"name": "r²SCAN, with Bader's analysis of the density", "program": "our DFT code", "known_error": "In our tests on over 100 crystals, our DFT code's and VASP's mean charges of an element differed by 0.01 e in the median, and by about 0.3 e at most, in perchlorates, where our DFT code's match a calculation with all the electrons."}, "notes": ["Sites are numbered by element in the order of the structure's list, and are given only where an element's atoms differ by 0.05 e or more.", "A Bader charge is not an oxidation state: in a salt it's usually smaller, and in an alloy it also counts how the atoms share the space.", "Our own script averages the atoms' charges, and gives any maximum of the density on a bond between two like atoms of a non-metal or metalloid to those atoms.", "Electrons between the atoms, as in an electride, count as an atom's unless the density has a maximum there.", "The remaining notes are on the crystal's structure and ground state.", "r²SCAN can give a metal moments that are too large, or that the real one lacks, and can choose the wrong order."], "values": {"mean_charges_e": {"Co": -0.14, "Si": 0.47, "B": -0.29}, "charges_of_unlike_sites_e": {"Co1": -0.35, "Co2": -0.36, "Co3": -0.17, "Co4": -0.19, "Co5": 0.0, "Co6": -0.02, "Co7": -0.16, "Co8": -0.19, "Co9": -0.04, "Co10": 0.01, "Si1": 0.38, "Si2": 0.4, "Si3": 0.56, "Si4": 0.53}, "mean_basin_volumes_Å3": {"Co": 10.3, "Si": 10.4, "B": 7.0}}, "structure": {"cell": {"a": 9.507, "b": 8.533, "c": 8.422, "beta": 116.12}, "sites": [["Co", "2a", 0, 0, 0], ["Co", "4c", -0.0017, 0.0002, 0.7172], ["Co", "4c", 0.0737, 0.7028, 0.4093], ["Co", "4c", 0.0738, 0.2962, 0.6652], ["Co", "4c", 0.0776, 0.2933, 0.1632], ["Co", "4c", 0.0774, 0.7071, 0.9123], ["Co", "4c", 0.2028, 0.4256, 0.4787], ["Co", "4c", 0.2029, 0.5733, 0.2237], ["Co", "4c", 0.2069, 0.423, 0.9792], ["Co", "4c", 0.2072, 0.5778, 0.7272], ["Si", "4c", 0.1617, 0.1617, 0.9469], ["Si", "4c", 0.1626, 0.8373, 0.2122], ["Si", "4c", 0.1626, 0.1623, 0.4846], ["Si", "4c", 0.1613, 0.8385, 0.6781], ["B", "2a", 0, 0.499, 0], ["B", "2b", 0, 0.5008, 0.5], ["B", "4c", 0.0032, 0.4998, 0.7546]], "relaxed_in": "r²SCAN", "starting_structure": "a calculated one from the Materials Project"}, "ground_state": {"method": "r²SCAN", "program": "our DFT code", "energy_above_hull_meV_per_atom": 0, "magnetic_order": "ferromagnetic"}, "run_times": {"this_property": ["Our DFT code, r²SCAN single point with Bader charges (31 atoms, 360 k-points, spin-polarised): 8.9 min on 16 vCPUs (AMD EPYC)."]}}